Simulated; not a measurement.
{"film": "amorphous GeSe₂", "guest": "Bi", "method": "Plane-wave PAW DFT in our DFT code, at Γ, in fixed periodic cells with one added atom of the guest. Many starts were proposed by a learned potential, and r²SCAN found every structure here, with a cutoff of 330 eV, coarse grids and a held total spin. Energies are single points at those structures, with a free spin and the program's search for lower electronic states, in r²SCAN, r²SCAN+rVV10 and PBEsol at 570 eV, and in HSE06 and DD-PBE0 at 510 eV. (The cutoffs are smooth, and the program's warnings quote their upper ends, 10% higher.) Another method may prefer another site, spin or path than r²SCAN's. DD-PBE0 is PBE0 with 1/ε∞ of exact exchange, here 0.18. A full shell with a wide gap was tested for a magnetic state only in r²SCAN. There is no spin–orbit coupling, and no thermal or zero-point term. A cell's highest filled and lowest empty Kohn–Sham levels are given where they lie at the guest, shifted for its images, which can put them outside the gap.", "cells": "The film is modelled by 6 periodic cells, with no surface, which were chosen from 10 for a low energy and a wide gap. First a learned NEP potential quenched them from the melt at a median rate of about 0.5 K/ps under 0.3 GPa, and the learned PET-MAD-S 1.6 annealed those. r²SCAN, in an earlier build of our DFT code, then aged each by keeping whichever of over 100 local disturbances lowered it, and r²SCAN+rVV10 relaxed it to zero stress. This record uses 3 of them. ", "check_against_measurements": "We found no measured energy of solution or charge level to check these against. In As₂Se₃, cells with Cu, Ag or Au are stablest at −1 at mid-gap, while tracers of all three drift as about +1 in the real glass. In HSE06, +1 lies under 0.1 eV higher (4% of the gap or less). The guest's Bader charge is nearly the same at both, so the glass holds the two further electrons. Ten ions' bonds in silica, two silicate glasses and As₂Se₃ were a mean of 3.7% from those in X-ray absorption, and mostly too long, which missed our mark of 3%. The measured ions have compensating charges nearby, which these lack, and six are in a glass of another composition.", "known_errors": "Cells scatter by a median 0.14 eV, and in 10 trials another seed's first search moved the stablest energy by a mean of 0.15 eV (each about 6% of a typical one), and at worst by 0.65 eV. In cells four times as large, 9 energies at charge +1 moved by a mean of 0.02 eV (about 1%), 16 at +2 by 0.10 eV (2%), and 10 at higher charges by 0.25 eV (5%), and at worst by 0.53 eV. About a tenth of charged sites have a potential that is centred away from the guest, and can be further off. VASP's r²SCAN, at the same structures, differed from 21 energies of solution by a mean of 0.04 eV (1.5%). A search twice as hard found a site over 0.1 eV lower for 16 of 81 charges, and ended that much higher for 3. Real films have rarer and deeper sites, and other defects, than a few small cells do, and their density may differ.", "film_alone": {"atoms_in_a_cell": {"Ge": 34, "Se": 68}, "density_g_per_cm3": 4.15, "r²SCAN_permittivity_at_Γ_as_a_median_of_three_cells": {"static": 7.86, "optical": 5.7}, "flaws_summed_over_these_cells": {"Ge with 2 bonds": 5, "Ge with 3 bonds": 3, "Se with 3 bonds": 4, "Se with 1 bonds": 1}}, "definitions": "An energy of solution is that of moving one atom from its own crystal (rhombohedral Bi, relaxed in each semilocal method on a dense mesh), or from the vacuum, to the lowest site found in a cell. Any electrons go to or from the middle of that method's gap. A real contact sets another Fermi level, and each eV higher adds the charge × 1 eV, so a negative energy needn't mean that the metal dissolves. A charge is the whole cell's, and needn't be the guest's oxidation state. Its images are corrected by Kumagai and Oba's scheme. Charges from −1 to +5 were tried. A learned potential relaxed over 100 starts in a cell, in its voids and its bonds, and at each charge r²SCAN relaxed the lowest few and some others. The guest replaces no atom, so a slow reaction with the film could end lower. A charge has values only if r²SCAN leaves no loose electron, hole or spin in the film in at least half of the cells, though the film's own bonds may take up or give a pair of electrons. A level under 0 or over the gap lies in a band. Two of the film's atoms count as bonded up to 0.33 Å over their covalent radii's sum, unless both are Si, Ge, B or P and they share two or more N, O or C neighbours. A bond is listed as broken or made only if their distance also changes by over 0.5 Å, and a metal's contacts with metals, Si or Ge aren't listed.", "stablest_charge_at_mid-gap": {"r²SCAN": "−1", "r²SCAN+rVV10": "−1", "PBEsol": "−1", "HSE06": "−1", "DD-PBE0": "−1"}, "its_mean_energy_of_solution_eV": {"from_its_crystal": {"r²SCAN": -0.34, "r²SCAN+rVV10": -0.5, "PBEsol": -0.4}, "from_the_free_atom": {"r²SCAN": -2.62, "r²SCAN+rVV10": -3.05, "PBEsol": -3.31, "HSE06": -2.42, "DD-PBE0": -2.5}}, "references'_moments_μB": {"the_free_atom": 3.0}, "methods_agree_on": {"the_stablest_charge": true, "the_sign_from_its_crystal": true, "the_sign_from_the_free_atom": true}, "by_charge": {"−1": {"mean_from_its_crystal_eV": {"r²SCAN": -0.34, "r²SCAN+rVV10": -0.5, "PBEsol": -0.4}, "mean_from_the_free_atom_eV": {"r²SCAN": -2.62, "r²SCAN+rVV10": -3.05, "PBEsol": -3.31, "HSE06": -2.42, "DD-PBE0": -2.5}, "r²SCAN_lowest_sites": {"cell 1": {"from_its_crystal_eV": -0.36, "the_same_in_VASP_6.6.1_eV": -0.37, "charge_correction_in_that_eV": 0.12, "film's_bonds_changed": {"broken": {"Ge–Se": 1, "Se–Se": 1}}, "neighbours_Å": "Se 2.69, Se 2.70, Se 2.71, Se 3.16", "guest's_Bader_charge_e": 1.03, "cell's_moment_μB": 0, "atoms_within_3.6_Å_of_the_guest_xyz": "Se -2.68 0.20 -0.05; Se -0.02 0.33 -2.68; Se 0.74 2.58 0.34; Se 2.78 -1.14 -0.97"}, "cell 2": {"from_its_crystal_eV": -0.05, "charge_correction_in_that_eV": 0.11, "film's_bonds_changed": {"broken": {"Ge–Se": 2, "Se–Se": 1}, "made": {"Ge–Se": 1}}, "neighbours_Å": "Se 2.58, Se 2.70, Ge 2.88", "guest's_Bader_charge_e": 0.88, "cell's_moment_μB": 0, "atoms_within_3.6_Å_of_the_guest_xyz": "Se -1.46 -0.23 2.12; Se 2.17 1.28 0.96; Ge 1.05 -2.67 0.30; Se -2.20 -2.35 -1.18; Se 0.11 -0.38 -3.44; Se -2.86 2.01 -0.49"}, "cell 3": {"from_its_crystal_eV": -0.62, "charge_correction_in_that_eV": 0.16, "film's_bonds_changed": {"broken": {"Ge–Se": 3, "Se–Se": 1}}, "neighbours_Å": "Se 2.71, Se 2.77, Se 2.81, Se 3.22, Se 3.27", "guest's_Bader_charge_e": 1.11, "cell's_moment_μB": 0, "atoms_within_3.6_Å_of_the_guest_xyz": "Se -2.15 1.64 0.00; Se 0.24 0.81 -2.63; Se 1.89 1.96 0.70; Se -1.62 -2.59 -1.01; Se -1.51 -1.26 2.61"}}}, "0": {"mean_from_its_crystal_eV": {"r²SCAN": -0.09, "r²SCAN+rVV10": -0.24, "PBEsol": -0.05}, "mean_from_the_free_atom_eV": {"r²SCAN": -2.37, "r²SCAN+rVV10": -2.79, "PBEsol": -2.95, "HSE06": -2.16, "DD-PBE0": -2.22}, "r²SCAN_lowest_sites": {"cell 1": {"from_its_crystal_eV": 0.2, "the_same_in_VASP_6.6.1_eV": 0.2, "film's_bonds_changed": {"broken": {"Se–Se": 1}}, "neighbours_Å": "Se 2.64, Se 2.67", "guest's_Bader_charge_e": 0.79, "cell's_moment_μB": 1.0, "guest's_Hirshfeld_moment_μB": 0.55, "atoms_within_3.6_Å_of_the_guest_xyz": "Se 1.33 1.99 -1.12; Se 1.32 0.01 2.32; Se -2.08 1.72 1.99"}, "cell 2": {"from_its_crystal_eV": 0.0, "film's_bonds_changed": {"broken": {"Se–Se": 1}}, "neighbours_Å": "Se 2.67, Se 2.71, Se 3.22", "guest's_Bader_charge_e": 0.82, "cell's_moment_μB": 1.0, "guest's_Hirshfeld_moment_μB": 0.65, "highest_filled_level": {"share_on_the_guest": 0.45}, "atoms_within_3.6_Å_of_the_guest_xyz": "Se 2.42 -0.27 1.10; Se -1.16 -2.01 1.40; Se -3.14 0.61 -0.42; Se 0.65 3.45 -0.20"}, "cell 3": {"from_its_crystal_eV": -0.47, "film's_bonds_changed": {"broken": {"Ge–Se": 2, "Se–Se": 1}, "made": {"Ge–Se": 2}}, "neighbours_Å": "Se 2.69, Se 2.69, Se 2.69", "guest's_Bader_charge_e": 1.04, "cell's_moment_μB": 1.0, "atoms_within_3.6_Å_of_the_guest_xyz": "Se -2.42 0.49 -1.05; Se 1.36 2.15 -0.89; Se 0.39 -1.96 -1.80; Se -1.75 -2.66 1.17"}}}, "+1": {"mean_from_its_crystal_eV": {"r²SCAN": -0.11, "r²SCAN+rVV10": -0.25, "PBEsol": -0.19}, "mean_from_the_free_atom_eV": {"r²SCAN": -2.39, "r²SCAN+rVV10": -2.8, "PBEsol": -3.09, "HSE06": -2.31, "DD-PBE0": -2.37}, "r²SCAN_lowest_sites": {"cell 1": {"the_same_in_VASP_6.6.1_eV": 0.14, "charge_correction_in_that_eV": 0.16, "film's_bonds_changed": {"broken": {"Se–Se": 1}}, "neighbours_Å": "Se 2.68, Se 2.75, Se 2.99, Se 3.00", "guest's_Bader_charge_e": 1.09, "cell's_moment_μB": 0, "atoms_within_3.6_Å_of_the_guest_xyz": "Se 0.93 -2.21 1.19; Se 1.38 1.37 1.95; Se 2.58 0.09 -1.50; Se -2.56 -0.76 1.37; Ge -0.80 -1.68 2.72; Se 0.44 3.27 -0.97; Ge 1.33 1.85 -2.66; Ge 3.31 1.04 0.64; Se -0.52 0.55 -3.48"}, "cell 2": {"from_its_crystal_eV": 0.22, "charge_correction_in_that_eV": 0.16, "film's_bonds_changed": {"broken": {"Ge–Se": 1, "Se–Se": 1}}, "neighbours_Å": "Se 2.68, Se 2.77, Se 2.77", "guest's_Bader_charge_e": 1.1, "cell's_moment_μB": 0, "atoms_within_3.6_Å_of_the_guest_xyz": "Se 2.18 0.34 1.53; Se -1.48 -1.14 2.04; Se 0.82 -2.59 -0.55; Se -0.88 -1.19 -3.01; Ge -0.22 -3.07 1.50"}, "cell 3": {"from_its_crystal_eV": -0.67, "charge_correction_in_that_eV": 0.15, "film's_bonds_changed": {"broken": {"Ge–Se": 2, "Se–Se": 1}, "made": {"Ge–Se": 2}}, "neighbours_Å": "Se 2.68, Se 2.69, Se 2.69", "guest's_Bader_charge_e": 1.04, "cell's_moment_μB": 0, "atoms_within_3.6_Å_of_the_guest_xyz": "Se 1.36 2.14 -0.87; Se 0.34 -1.94 -1.83; Se -2.44 0.53 -1.02; Se -1.81 -2.71 1.15"}}}, "+3": {"mean_from_its_crystal_eV": {"r²SCAN": 2.08, "r²SCAN+rVV10": 1.9, "PBEsol": 1.53}, "mean_from_the_free_atom_eV": {"r²SCAN": -0.2, "r²SCAN+rVV10": -0.65, "PBEsol": -1.37, "HSE06": -0.15, "DD-PBE0": -0.27}, "r²SCAN_lowest_sites": {"cell 1": {"from_its_crystal_eV": 1.98, "the_same_in_VASP_6.6.1_eV": 2.0, "charge_correction_in_that_eV": 1.33, "film's_bonds_changed": "none", "neighbours_Å": "Se 2.79, Ge 2.86, Se 2.91, Se 3.02", "guest's_Bader_charge_e": 1.02, "cell's_moment_μB": 0, "atoms_within_3.6_Å_of_the_guest_xyz": "Se -0.93 -2.27 -1.33; Ge 0.14 1.43 -2.47; Se 2.56 -1.30 -0.49; Se -2.84 1.05 0.02; Se 0.84 0.88 3.11; Se -0.36 3.32 0.24"}, "cell 2": {"from_its_crystal_eV": 2.37, "charge_correction_in_that_eV": 1.34, "film's_bonds_changed": {"broken": {"Ge–Se": 1}}, "neighbours_Å": "Se 2.69, Se 2.98, Se 3.02, Se 3.03, Se 3.03", "guest's_Bader_charge_e": 1.16, "cell's_moment_μB": 0, "atoms_within_3.6_Å_of_the_guest_xyz": "Se -0.54 2.63 0.09; Se -2.18 -0.32 -2.01; Se 2.14 0.56 -2.05; Se -2.46 0.30 1.75; Se 1.37 0.31 2.69; Se -1.21 -3.14 0.66"}, "cell 3": {"from_its_crystal_eV": 1.88, "charge_correction_in_that_eV": 1.45, "film's_bonds_changed": {"broken": {"Ge–Se": 1}, "made": {"Ge–Se": 1}}, "neighbours_Å": "Se 2.67, Se 2.84, Se 3.00, Se 3.06", "guest's_Bader_charge_e": 1.14, "cell's_moment_μB": 0, "atoms_within_3.6_Å_of_the_guest_xyz": "Se -1.24 -0.73 -2.26; Se -0.31 2.82 -0.05; Se 2.13 0.79 -1.97; Se -2.91 0.43 0.85; Se 1.75 1.16 2.78; Ge 0.82 -0.74 -3.39; Ge 0.63 2.67 -2.31"}}}, "+5": {"mean_from_its_crystal_eV": {"r²SCAN": 4.88, "r²SCAN+rVV10": 4.71, "PBEsol": 4.08}, "mean_from_the_free_atom_eV": {"r²SCAN": 2.6, "r²SCAN+rVV10": 2.16, "PBEsol": 1.18, "HSE06": 2.55, "DD-PBE0": 2.44}, "r²SCAN_lowest_sites": {"cell 1": {"from_its_crystal_eV": 4.5, "the_same_in_VASP_6.6.1_eV": 4.53, "charge_correction_in_that_eV": 3.11, "film's_bonds_changed": {"broken": {"Ge–Se": 1}, "made": {"Ge–Se": 1}}, "neighbours_Å": "Se 2.86, Se 2.88, Se 2.90, Se 3.03, Se 3.17, Se 3.23", "guest's_Bader_charge_e": 1.18, "cell's_moment_μB": 0, "atoms_within_3.6_Å_of_the_guest_xyz": "Se 0.49 -2.79 0.39; Se 2.57 -0.23 -1.27; Se 1.26 1.89 1.80; Se -0.50 -1.47 -2.60; Se -2.52 -0.04 1.92; Se -2.37 1.81 -1.23"}, "cell 2": {"from_its_crystal_eV": 5.35, "charge_correction_in_that_eV": 3.09, "film's_bonds_changed": {"broken": {"Ge–Se": 1, "Se–Se": 1}, "made": {"Ge–Se": 2, "Se–Se": 1}}, "neighbours_Å": "Se 2.72, Se 2.90, Se 2.98, Se 3.11", "guest's_Bader_charge_e": 1.16, "cell's_moment_μB": 0, "atoms_within_3.6_Å_of_the_guest_xyz": "Se -1.53 2.22 -0.37; Se -0.75 -0.47 2.76; Se 2.24 0.96 1.70; Se 1.25 1.63 -2.33; Se 2.62 -1.75 -0.98; Se -1.39 -0.94 -3.05; Se -3.38 -1.20 0.12"}, "cell 3": {"from_its_crystal_eV": 4.78, "charge_correction_in_that_eV": 2.95, "film's_bonds_changed": {"broken": {"Se–Se": 1}, "made": {"Ge–Se": 1, "Se–Se": 1}}, "neighbours_Å": "Se 2.65, Se 2.78, Se 2.94", "guest's_Bader_charge_e": 1.11, "cell's_moment_μB": 0, "atoms_within_3.6_Å_of_the_guest_xyz": "Se 0.17 0.88 -2.50; Se -0.73 -2.68 -0.02; Se -2.84 0.29 0.71; Se 1.02 -1.86 2.73"}}}}, "charges_with_no_value": {"+2": "In r²SCAN a hole lies in the film, or in a new bond between its anions, in most or all of the cells.", "+4": "In r²SCAN a hole lies in the film, or in a new bond between its anions, in most or all of the cells."}, "doubts": ["Some of these results are doubtful; see the notes after them."], "notes_on_the_results": {"doubts": ["No lower charge than the stablest was tried.", "At charge −1 in cell 1, the guest binds to or undoes a flaw of the cell's own (Ge with 2 bonds, Se with 3 bonds), which may hold some of the charge, and may be rarer in a real film.", "At charge −1 in cell 2, the guest binds to or undoes a flaw of the cell's own (Ge with 2 bonds, Ge with 3 bonds), which may hold some of the charge, and may be rarer in a real film.", "At charge −1 in cell 3, the guest binds to or undoes a flaw of the cell's own (Se with 3 bonds), which may hold some of the charge, and may be rarer in a real film.", "At charge 0 in cell 1, the guest binds to or undoes a flaw of the cell's own (Ge with 2 bonds, Se with 3 bonds), which may hold some of the charge, and may be rarer in a real film.", "At charge 0 in cell 1, the film ends 0.15 eV lower in r²SCAN once the guest is taken out again, and that gain isn't counted.", "At charge 0 in cell 3, in r²SCAN, r²SCAN+rVV10 and PBEsol, an electron lies in the film, away from the guest.", "At charge 0 in cell 3, in HSE06 and DD-PBE0, much of the spin lies in the film, away from the guest.", "At charge 0 in cell 3, the guest binds to or undoes a flaw of the cell's own (Se with 1 bonds), which may hold some of the charge, and may be rarer in a real film.", "At charge +1 in cell 1, the guest binds to or undoes a flaw of the cell's own (Se with 3 bonds), which may hold some of the charge, and may be rarer in a real film.", "At charge +1 in cell 1, the film ends 0.15 eV lower in r²SCAN once the guest is taken out again, and that gain isn't counted.", "At charge +1 in cell 3, the guest binds to or undoes a flaw of the cell's own (Se with 1 bonds), which may hold some of the charge, and may be rarer in a real film.", "At charge +3 in cell 1, the guest binds to or undoes a flaw of the cell's own (Ge with 2 bonds, Se with 3 bonds), which may hold some of the charge, and may be rarer in a real film.", "At charge +3 in cell 1, the film ends 0.15 eV lower in r²SCAN once the guest is taken out again, and that gain isn't counted.", "At charge +3 in cell 3, the guest binds to or undoes a flaw of the cell's own (Se with 1 bonds), which may hold some of the charge, and may be rarer in a real film.", "At charge +5 in cell 1, the guest binds to or undoes a flaw of the cell's own (Ge with 2 bonds, Se with 3 bonds), which may hold some of the charge, and may be rarer in a real film.", "At charge +5 in cell 2, the guest binds to or undoes a flaw of the cell's own (Ge with 3 bonds), which may hold some of the charge, and may be rarer in a real film.", "At charge +5 in cell 3, the guest binds to or undoes a flaw of the cell's own (Ge with 3 bonds, Se with 1 bonds), which may hold some of the charge, and may be rarer in a real film."]}, "run_times": ["relaxations with a learned potential, and not DFT, 42 runs (103 atoms): 2 to 19 s each on one shared H100.", "relaxations at each charge, in r²SCAN at the searches' cutoff, in our DFT code, 3 runs (103 atoms): 260 to 285 s each on one H100.", "single points in r²SCAN, then r²SCAN+rVV10, then PBEsol, with the search for lower states, in our DFT code, 18 runs (102 to 103 atoms): 239 to 2,493 s each on 8 vCPUs (AMD EPYC, AMD EPYC 9755).", "single points in HSE06, then DD-PBE0, with the search for lower states, in our DFT code, 3 runs (102 atoms): 45 to 49 s each on one H200.", "relaxations of the film with the guest taken out, in r²SCAN at the searches' cutoff, in our DFT code, 3 runs (102 atoms): 1,523 to 1,952 s each on 4 vCPUs (AMD EPYC 9755).", "single points in r²SCAN, with the search for lower states, in our DFT code, 3 runs (102 atoms): 578 to 1,112 s each on 8 vCPUs (AMD EPYC 9755).", "single points in HSE06, then DD-PBE0, with the search for lower states, in our DFT code, 15 runs (103 atoms): 41 to 70 s each on one H100.", "relaxations at each charge, in r²SCAN at the searches' cutoff, in our DFT code (103 atoms): 1,667 s on 4 vCPUs (AMD EPYC 9755).", "the free atom in r²SCAN, in our DFT code (1 atoms): 50 s on 8 vCPUs (AMD EPYC).", "the free atom in r²SCAN+rVV10, in our DFT code (1 atoms): 84 s on 8 vCPUs (AMD EPYC).", "the free atom in PBEsol, in our DFT code (1 atoms): 26 s on 8 vCPUs (AMD EPYC).", "the free atom in HSE06, in our DFT code (1 atoms): 40 s on 8 vCPUs (AMD EPYC).", "the free atom in DD-PBE0, in our DFT code (1 atoms): 28 s on 8 vCPUs (AMD EPYC).", "the guest's own crystal, relaxed in r²SCAN, in our DFT code (2 atoms): 26 s on 8 vCPUs (AMD EPYC).", "the guest's own crystal, relaxed in r²SCAN+rVV10, in our DFT code (2 atoms): 35 s on 8 vCPUs (AMD EPYC).", "the guest's own crystal, relaxed in PBEsol, in our DFT code (2 atoms): 16 s on 8 vCPUs (AMD EPYC)."]}